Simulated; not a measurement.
{"formula": "K2FeMo2O8·2H2O", "space_group": "P-1", "property": "Bader charges", "method": {"name": "r²SCAN+U (U = 2.5 eV on Fe and 2.7 eV on Mo), with Bader's analysis of the density", "program": "our DFT code", "known_error": "In our tests on over 100 crystals, our DFT code's and VASP's mean charges of an element differed by 0.01 e in the median, and by about 0.3 e at most, in perchlorates, where our DFT code's match a calculation with all the electrons."}, "notes": ["Sites are numbered by element in the order of the structure's list, and are given only where an element's atoms differ by 0.05 e or more.", "A Bader charge is not an oxidation state: in a salt it's usually smaller, and in an alloy it also counts how the atoms share the space.", "Our own script averages the atoms' charges, and gives any maximum of the density on a bond between two like atoms of a non-metal or metalloid to those atoms.", "The remaining notes are on the crystal's structure and ground state.", "In our tests on oxides, the gap in r²SCAN with a U missed measured ones by 0.5 eV on average, and was about as often too wide as too narrow.", "r²SCAN+U can choose the wrong magnetic order, or give one to a crystal that really has none."], "caution": "The crystal's structure or ground state is in some doubt; see the notes after the results.", "structure": {"cell": {"a": 5.921, "b": 6.44, "c": 7.634, "alpha": 111.48, "beta": 97.59, "gamma": 104.63}, "sites": [["K", "2i", 0.2861, 0.6798, 0.257], ["Fe", "1a", 0, 0, 0], ["Mo", "2i", 0.3561, 0.6955, 0.7625], ["O", "2i", 0.0379, -0.0088, 0.2856], ["O", "2i", 0.1326, 0.7187, 0.9009], ["O", "2i", 0.2755, 0.4054, 0.5854], ["O", "2i", 0.3605, 0.2404, 0.082], ["O", "2i", 0.3758, 0.8923, 0.6515], ["H", "2i", 0.1222, 0.024, 0.6911], ["H", "2i", 0.1391, 0.143, 0.3935]], "relaxed_in": "r²SCAN+U (U = 2.5 eV on Fe and 2.7 eV on Mo)", "starting_structure": "a calculated one from the Open Quantum Materials Database"}, "values": {"mean_charges_e": {"K": 0.89, "Fe": 1.55, "Mo": 2.73, "O": -1.13, "H": 0.63}, "charges_of_unlike_sites_e": {"O1": -1.26, "O2": -1.15, "O3": -1.07, "O4": -1.11, "O5": -1.06}, "mean_basin_volumes_Å3": {"K": 19.6, "Fe": 9.7, "Mo": 11.1, "O": 17.5, "H": 1.8}}, "ground_state": {"method": "r²SCAN+U", "program": "our DFT code", "energy_above_hull_meV_per_atom": 0, "magnetic_order": "ferromagnetic", "kind_of_order_is_decided_in_this_method": false}, "notes_on_the_results": {"notes": ["The remaining notes are on the crystal's structure and ground state.", "The magnetic order is undecided, since the lowest states are too close to rank with confidence."]}, "run_times": {"this_property": ["Our DFT code, r²SCAN+U single point with Bader charges (19 atoms, 192 k-points, spin-polarised): 91 s on 16 vCPUs (Intel Xeon)."]}}